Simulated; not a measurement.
{"formula": "Ba2VO(PO4)2", "space_group": "C2/c", "property": "core-level shift in X-ray photoemission", "of": {"line": "V 2p", "reference": "vanadium, in space group 229"}, "method": {"name": "r²SCAN without a U or spin–orbit coupling, with a core electron lifted to the lowest empty level on one atom in a supercell of 84 atoms, and the valence electrons relaxed (ΔSCF). Our own script subtracts the reference crystal's result", "program": "VASP 6.6.1, with our DFT code and pydefect 0.10.1 for a charged supercell's images", "known_error": "Our only tests on magnets were ten lines of Fe, Co, Ni, NiO, Co₃Sn₂S₂, CuBi₂O₄ and VN (to which r²SCAN gives moments), of which divalent Cu's lay 1.9 eV below the measured one with the electron lifted as here, and the others from 0.7 below to 0.4 above, while in ionic oxides without moments most lines were about 1 eV too high."}, "notes": ["Counted from the valence band's top, as the known error's measurements of such crystals are too, a shift tells as much of that top as of the atom's charge. Counted from the Fermi level, as most spectra are, the line would lie higher by up to that top's real distance from the conduction band. The top is r²SCAN's, whose error differs between kinds of state, so a small shift between two crystals with unlike tops may be the functional's.", "A positive shift is a higher binding energy than the reference's. The initial-state part is from the level's depth in the ground state, and the screening part is positive where the hole is screened less well than in the reference. Satellites, vibrations and surfaces are left out.", "The reference was calculated at its measured structure.", "The remaining notes are on the crystal's structure and ground state.", "A measured crystal that otherwise matches it is reported with a distortion to a lower symmetry, which the calculated one lacks.", "r²SCAN+U can choose the wrong magnetic order, or give one to a crystal that really has none.", "A U can give moments to a compound with one d electron that really has none, as it does the metal SrVO₃, and VO₂, whose ions really pair."], "caution": "The crystal's structure or ground state is in some doubt; see the notes after the results.", "values": {"binding_energy_from_the_valence_band_top_eV": 514.01, "binding_energy_shift_eV": 1.91, "initial_state_part_eV": 1.21, "screening_part_eV": 0.7, "counted_from": "the valence band's top", "reference_counted_from": "the Fermi level"}, "structure": {"cell": {"a": 17.633, "b": 5.483, "c": 9.453, "beta": 110.28}, "sites": [["Ba", "8f", 0.1628, 0.0183, 0.3271], ["V", "4e", 0, 0.5655, 0.25], ["P", "8f", 0.1306, 0.4687, 0.5743], ["O", "4e", 0, 0.8626, 0.25], ["O", "8f", 0.0557, 0.4008, 0.4351], ["O", "8f", 0.1037, 0.4867, 0.7149], ["O", "8f", 0.1693, 0.2901, 0.0581], ["O", "8f", 0.1909, 0.2571, 0.6016]], "relaxed_in": "r²SCAN+U (U = 1 eV on V)", "starting_structure": "a measured one from the Crystallography Open Database"}, "ground_state": {"method": "r²SCAN+U", "program": "our DFT code", "energy_above_hull_meV_per_atom": 0, "magnetic_order": "ferromagnetic", "kind_of_order_is_decided_in_this_method": false}, "notes_on_the_results": {"notes": ["The spins were started in the crystal's ferromagnetic order, but without its U. The reference, vanadium, is calculated with no moments allowed, so any shift includes what the moments themselves do. The calculated moment on V, if it is real, would split the line into a multiplet. That is left out, since the level is averaged over both spins, so a spectrum's tallest peak may lie elsewhere. The hole changes its atom's valence moment from 0.7 to 1.5 μB. A real line then has satellites, and this is the energy of its best screened part.", "In r²SCAN, whose gaps are usually too narrow, the hole pulls an empty level down to the valence band, and electrons fall into it. That makes the energy less sure than usual. With the core electron taken out, the supercell's charge then spreads through that band, and a point charge's correction for its periodic images doesn't apply. So the energy is a neutral supercell's, in which the core electron stays, and which has no such correction. That stands for photoemission with the lowered level filled, since taking an electron from the valence band's top, far from the hole, costs nothing on this scale. If a real hole pulls such a level down too, its line has satellites, and this is the energy of its best screened part.", "The level's depth is from the crystal's own cell, and the screening part from two runs of the supercell with the same settings, with the hole and without. There the hole's atom is a species of its own, and the others may have softer PAW files. The neutral supercell was run beside a charged one, and is taken since its energy is lower than that one's with the correction. Its valence band's top is placed by a further run of the crystal's own cell, with the other atoms' PAW files.", "The remaining notes are on the crystal's structure and ground state.", "The crystal's relaxation began in space group C2 with 28 atoms in the primitive cell, and ended within 0.03 Å of the higher symmetry of space group C2/c.", "The magnetic order is undecided, since the lowest states are too close to rank with confidence."]}, "run_times": {"this_property": ["Our DFT code, PBEsol+U DFPT permittivity and Born charges with their ground state (28 atoms, 48 k-points, further k-points of its own for the field's response, spin-polarised): 81 s on 16 vCPUs (AMD EPYC).", "pydefect, image-charge correction: 1 s on 4 vCPUs (Intel Xeon).", "Its runs, timed or not, include those on its reference."]}}